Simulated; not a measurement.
{"formula": "Ac2CuMnO6", "space_group": "C2/m", "property": "magnetic moments under pressure", "method": {"name": "r²SCAN+U (U = 1.7 eV on Mn), from cells of slightly less and more volume with the shape and atoms relaxed, at 0 K", "program": "dft", "known_error": "In our tests of r²SCAN on three strongly magnetic metals, the net moment's fall with pressure was within 12% of the measured one in two of them, but three times too small in YFe₂, and in 29 crystals whose d ln m/d ln V was 1 or more, another meta-GGA found no magnetic order in half, and typically differed by a factor of two in the rest."}, "notes": ["The values leave out spin–orbit coupling.", "The remaining notes are on the crystal's structure and ground state.", "r²SCAN+U can choose the wrong magnetic order, or give one to a crystal that really has none."], "caution": "Some of these results are doubtful; see the notes after them.", "structure": {"cell": {"a": 9.563, "b": 5.6, "c": 5.637, "beta": 126.01}, "sites": [["Cu", "2a", 0, 0, 0], ["Mn", "2d", 0, 0.5, 0.5], ["Ac", "4i", 0.25, 0, 0.7505], ["O", "4i", 0.253, 0, 0.2186], ["O", "8j", 0.0168, 0.2583, 0.276]], "relaxed_in": "r²SCAN+U (U = 1.7 eV on Mn)", "starting_structure": "a calculated one from the Alexandria database"}, "values": {"log_moment_slope_with_log_volume": 0.33, "hydrostatic_bulk_modulus_GPa": 168}, "ground_state": {"method": "r²SCAN+U", "program": "dft", "energy_above_hull_meV_per_atom": 0, "magnetic_order": "antiferromagnetic"}, "notes_on_the_results": {"notes": ["With 2% less and more volume (steps of 0.02 in ln V), and the shape and atoms relaxed, in the same magnetic order, the pressure changes by +3.52 and −3.19 GPa, which is a bulk modulus of 168 GPa. Each 1% of volume changes a by 0.28%, b by 0.33% and c by 0.44%, and the angles too.", "The integral of the spin density's size, which is 0.46 μB per atom, changes by −0.68% when squeezed and by +0.62% when stretched, so d ln m/d ln V is 0.33.", "Its elastic constants didn't settle whether the structure is mechanically stable, and these results are for it with its symmetry kept.", "The remaining notes are on the crystal's structure and ground state.", "The crystal comes out as a metal with its U, which suits insulators: a U favours moments, and an order of charges or orbitals that would open a gap can be missed."]}, "run_times": {"this_property": ["r²SCAN+U relaxation in a fixed cell, 7 runs (20 atoms, 378 k-points, spin-polarised): from 4.5 min (3 steps) to 11 min (5 steps) on 16 vCPUs (Intel Xeon), summing to 51 min."]}}